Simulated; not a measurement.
{"formula": "CsNpTe2", "space_group": "P6_3/mmc", "property": "magnetic ordering temperature, exchange couplings and magnons", "method": {"name": "r²SCAN+rVV10 fit to collinear orders' energies, with a classical Monte Carlo", "program": "The DFT code and UppASD 6.0.2", "known_error": "Our tests had too few crystals with such spins to give its error."}, "notes": ["These values belong to the calculated collinear order, which may well not be the real one, and another order would have others.", "The couplings are from the energies of collinear orders, with the relaxed crystal held. 11 runs were made, in cells of up to 32 atoms. The k-meshes have 18 to 98 points. The order's distortion, which is averaged out of the structure, is left out of these runs too. It lowers the calculated order, so the model can understate that order's stability and its ordering temperature.", "The Curie–Weiss temperature is much rougher than an ordering temperature, and can have the wrong sign where couplings compete.", "With the same couplings, quantum spins S would have mean-field and Curie–Weiss temperatures (S + 1)/S times as large as these classical ones.", "The remaining notes are on the crystal's structure and ground state.", "A partly filled 5f shell has several states in r²SCAN, and a calculation can end in one that is up to 0.1 eV per atom above the lowest, with another gap and another ranking of the magnetic orders.", "The ground state's moments on neptunium are the spins alone, without the orbital moments that spin–orbit coupling brings. The real moments on neptunium, and their order, may be quite different, or they may vanish.", "With moments on an open 5f shell, the gap in r²SCAN+rVV10 was typically one to two thirds of HSE06's in our tests, both without spin–orbit coupling, which may narrow them.", "With spin–orbit coupling a gap in r²SCAN+rVV10 is usually too narrow, so it needn't be nearer the real one than the gap without.", "r²SCAN+rVV10 can choose the wrong magnetic order, or give one to a crystal that really has none."], "caution": "Some of these results are doubtful; see the notes after them.", "values": {"curie_temperature_K": null}, "structure": {"cell": {"a": 4.619, "c": 17.724}, "sites": [["Cs", "2c", "1/3", "2/3", 0.25], ["Np", "2a", 0, 0, 0], ["Te", "4f", "1/3", "2/3", 0.5979]], "relaxed_in": "r²SCAN+rVV10", "starting_structure": "a calculated one from the Alexandria database"}, "ground_state": {"method": "r²SCAN+rVV10", "program": "dft", "energy_above_hull_meV_per_atom": 0, "magnetic_order": "ferromagnetic", "kind_of_order_is_decided_in_this_method": false}, "notes_on_the_results": {"notes": ["Because of the f moments of Np, none of the figures below is given as a value.", "They are fitted to E = −Σ J e·e over pairs of unit vectors, so a positive J favours parallel spins. There are 4 couplings, out to 9.2 Å, which take in those of longer bonds. Of the couplings, 1 is too small to tell from none, and taken as none. The fit misses the energies by 0.03 meV per spin, where those energies span 220 meV per spin. The spins are Np 4.0 μB, by the orders' net moments. Spin–orbit coupling is left out, and the functional describes the f moments of Np badly, so what follows may be far from the truth.", "The chief couplings in meV, each with the first atom's number of such neighbours: Np–Np +28.9 (6 at 4.62 Å), +26.9 (6 at 8.00 Å), −40.1 (6 at 9.24 Å).", "All of one atom's couplings add up to: Np +94.5 meV.", "Cooled in UppASD, the model ends in a spiral or canted state, 50 meV per spin below this order. That gain is 51.5% of the cooled state's energy. In that state the Np–Np pairs at 4.62 Å that are parallel in this order have a mean cosine of −0.50, and the Np–Np pairs at 9.24 Å that are parallel in this order have a mean cosine of −0.50.", "In a classical Monte Carlo (UppASD) the cooled state orders at 398 K, against 754 K in mean field. That state isn't the collinear order that was calculated. In one direction its order has next to no stiffness, since its layers or chains are hardly coupled or since couplings cancel, and a lone layer or chain of such spins never quite orders. So the Monte Carlo's figure is only an estimate: the temperature at which the order spreads across the finite sample that was simulated, or across one of its layers. Whether and where the real crystal orders would depend on its anisotropy and on quantum fluctuations, which are left out. The Curie–Weiss temperature is +366 K for these classical spins.", "The remaining notes are on the crystal's structure and ground state.", "The magnetic order is undecided, since the lowest states are too close to rank with confidence.", "A distortion to a lower symmetry shifts atoms by up to 0.02 Å, which is averaged out in the structure that is given."]}, "run_times": {"this_property": ["r²SCAN+rVV10 single point, 9 runs (spin-polarised): from 54 s (16 atoms, 30 k-points) to 8.5 min (32 atoms, 20 k-points) on 16 vCPUs, summing to 42 min.", "r²SCAN+rVV10 single point, 2 runs (8 atoms, 98 k-points, spin-polarised): 98 s to 2.4 min each on 4 vCPUs (Intel Xeon).", "UppASD, classical Heisenberg Monte Carlo temperature scan with the model's ground state (2 spins and 18 couplings per cell, supercells of some thousands of spins): 29 s on 16 vCPUs (AMD EPYC).", "Together these used 11 vCPU-hours."]}}